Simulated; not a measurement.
{"formula": "SrPt5Al2", "space_group": "Immm", "property": "Bader charges", "method": {"name": "r²SCAN, with Bader's analysis of the density", "program": "our DFT code", "known_error": "In our tests on over 100 crystals, our DFT code's and VASP's mean charges of an element differed by 0.01 e in the median, and by about 0.3 e at most, in perchlorates, where our DFT code's match a calculation with all the electrons."}, "notes": ["Sites are numbered by element in the order of the structure's list, and are given only where an element's atoms differ by 0.05 e or more.", "A Bader charge is not an oxidation state: in a salt it's usually smaller, and in an alloy it also counts how the atoms share the space.", "Our own script averages the atoms' charges, and gives any maximum of the density on a bond between two like atoms of a non-metal or metalloid to those atoms.", "Electrons between the atoms, as in an electride, count as an atom's unless the density has a maximum there.", "The values leave out spin–orbit coupling."], "values": {"mean_charges_e": {"Sr": 1.44, "Pt": -1.14, "Al": 2.13}, "charges_of_unlike_sites_e": {"Pt1": -0.85, "Pt2": -1.21}, "mean_basin_volumes_Å3": {"Sr": 17.3, "Pt": 22.7, "Al": 5.2}}, "structure": {"cell": {"a": 3.928, "b": 7.084, "c": 10.143}, "sites": [["Sr", "2a", 0, 0, 0], ["Pt", "2d", 0.5, 0, 0.5], ["Pt", "8l", 0, 0.1968, 0.3516], ["Al", "4j", 0.5, 0, 0.262]], "relaxed_in": "r²SCAN", "starting_structure": "a calculated one from the Alexandria database"}, "ground_state": {"method": "r²SCAN", "program": "our DFT code", "energy_above_hull_meV_per_atom": 59, "magnetic_order": "none"}, "run_times": {"this_property": ["Our DFT code, r²SCAN single point with Bader charges (8 atoms, 640 k-points): 22 s on 4 vCPUs (AMD EPYC)."]}}